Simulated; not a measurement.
{"formula": "In(OH)3", "space_group": "R-3", "property": "the gap in a hybrid made for molecules, with unscreened exchange at long range", "method": {"name": "a long-range corrected hybrid, starting from the crystal as relaxed in r²SCAN", "program": "dft", "settings": {"hybrid": "LC-wPBE"}, "run_in": "LC-ωPBE", "as_run": ["The DFT code calculated the crystal as relaxed in r²SCAN, with no atom moved, in LC-ωPBE, which has no exact exchange at short range and 100% at long range, on PBE."], "in_general": "CAM-B3LYP (Yanai et al., 2004) and LC-ωPBE (Vydrov and Scuseria, 2006) lack a crystal's screening. Spin–orbit coupling and zero-point motion are left out. Allowing for those, in our tests CAM-B3LYP's gaps were 1 to 3 eV too wide in semiconductors and main-group oxides, and LC-ωPBE's 4 to 5, reaching 5 and 7 with partly filled d shells. CAM-B3LYP was within about 1 eV in alkali halides and alkaline-earth fluorides. The DFT code gives the levels and the moments. Our own scripts find the band edges, taking levels between the k-mesh's points from a like hybrid of shorter range.", "caveats": ["The real crystal is cubic, with each H in one of two places at random. This is an ordered model of it."]}, "notes": ["The DFT code calculated the crystal as relaxed in r²SCAN, with no atom moved, in LC-ωPBE, which has no exact exchange at short range and 100% at long range, on PBE."], "structure": {"cell": {"a": 11.324, "c": 6.859}, "sites": [["In", "3a", 0, 0, 0], ["In", "9e", 0.5, 0, 0], ["O", "18f", 0.0074, 0.1629, 0.1759], ["O", "18f", 0.0528, 0.2732, 0.6037], ["H", "18f", 0.0235, 0.5992, 0.6505], ["H", "18f", 0.0734, 0.8807, 0.7382]], "relaxed_in": "r²SCAN", "starting_structure": "a calculated one from the Materials Project"}, "values": {"band_gap_by_LC-ωPBE_in_eV": 10.22}, "notes_on_the_results": {"notes": ["Band gap (LC-ωPBE): 10.22 eV, indirect, from the zone-boundary point k = (0, 1, 0.5) to Γ. The least direct gap is 10.36 eV, at Γ. r²SCAN's own gap is 3.57 eV, and its least direct gap is 3.67 eV. Here k is in the reciprocal axes of the conventional cell."]}, "run_times": {"this_calculation": ["LC-ωPBE single point (28 atoms, 3×3×3 k-mesh): 37 s on 16 vCPUs (AMD EPYC).", "The DFT code, double-range-separated hybrid single point with band energies (28 atoms, 3×3×3 k-mesh, bands at 3 k-points): 42 s on 16 vCPUs (AMD EPYC).", "Together these used 21 vCPU-minutes."]}}